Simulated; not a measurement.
{"formula": "Pb3(B3O7)(NO3)", "space_group": "Pnma", "property": "relaxed structure and ground state", "method": {"name": "PBE0", "program": "dft", "in_general": "The crystal is relaxed with density functional theory in a plane-wave PAW code, using PBE0, a hybrid functional with a quarter of exact exchange, with spin. DFT starts from a learned potential's guess (PET-MAD or PET-OMat) where that lies near the starting structure, and from the starting structure too where the guess goes far. A few collinear magnetic orders are tried wherever a moment survives, and the relaxation keeps the starting symmetry unless such an order lowers it. All this is at 0 K, for perfectly ordered crystals, without zero-point energy, spin–orbit coupling, a Hubbard U or long-range dispersion forces. Here r²SCAN relaxes each crystal first and searches its magnetic orders. PBE0 then relaxes it again on a coarser k-mesh, and its energy is corrected to the usual mesh by the change that r²SCAN shows between the two. In HSE06, where we tested it, that leaves an error of about 2 meV per atom in an insulator, and up to 20 in a metal. Where both functionals give a crystal no moments and a gap of over 0.15 eV, and r²SCAN shows that the coarser mesh displaces its structure, that is corrected in the same way.", "caveats": ["Spin–orbit coupling, which is left out, may narrow this gap. In our tests on 186 insulators with lead, pooled over methods from PBE and r²SCAN to hybrids and G₀W₀, it took 0.3 eV off the gap in the median, and up to 1.4."]}, "structure": {"cell": {"a": 10.499, "b": 8.044, "c": 11.245}, "sites": [["Pb", "4c", 0.226, 0.25, 0.0423], ["Pb", "8d", 0.0805, 0.5236, 0.7668], ["B", "4c", 0.1578, 0.25, 0.3077], ["B", "8d", 0.1279, 0.0996, 0.4987], ["N", "4c", 0.3924, 0.25, 0.589], ["O", "4c", 0.0497, 0.25, 0.2245], ["O", "4c", 0.1096, 0.25, 0.5573], ["O", "4c", 0.2775, 0.25, 0.2388], ["O", "4c", 0.3824, 0.25, 0.6989], ["O", "8d", 0.1005, 0.616, 0.0341], ["O", "8d", 0.1249, 0.5425, 0.564], ["O", "8d", 0.1536, 0.0975, 0.38]], "relaxed_in": "PBE0", "starting_structure": "a measured one from the Crystallography Open Database", "before_relaxation": {"space_group": "Pnma", "cell": {"a": 10.348, "b": 7.891, "c": 11.212}, "sites": [["Pb", "4c", 0.2237, 0.25, 0.0362], ["Pb", "8d", 0.0867, 0.5191, 0.7647], ["B", "4c", 0.1539, 0.25, 0.3043], ["B", "8d", 0.1232, 0.0974, 0.4963], ["N", "4c", 0.3838, 0.25, 0.5942], ["O", "4c", 0.0437, 0.25, 0.2223], ["O", "4c", 0.1002, 0.25, 0.5538], ["O", "4c", 0.2734, 0.25, 0.2332], ["O", "4c", 0.3616, 0.25, 0.7012], ["O", "8d", 0.1024, 0.6151, 0.0377], ["O", "8d", 0.1209, 0.5484, 0.561], ["O", "8d", 0.1527, 0.0952, 0.3767]]}}, "values": {"volume_Å3_per_atom": 13.97, "density_g_per_cm3": 5.79, "formation_energy_eV_per_atom": -1.64, "band_gap_eV": 5.3, "least_direct_gap_eV": 5.3, "magnetic_order": "none"}, "measured": ["Measured at an unlisted temperature: a = 10.348 Å, b = 7.891 Å and c = 11.212 Å (Song et al., Inorganic Chemistry, 2013; COD 4335616). The relaxed volume is 3.7% larger. In the measured cell, the relaxed fractional coordinates put every atom within 0.22 Å of its measured place."], "notes_on_the_results": {"notes": ["Relaxed Pb₃(B₃O₇)(NO₃): space group Pnma, 68 atoms in the primitive cell, 13.97 Å³ per atom, 5.79 g/cm³", "Neighbours: Pb1 has 4 O (1 at 2.27, 2 at 2.30 and 1 at 2.76 Å) [distorted PbO₃ trigonal pyramid; 2 more O at 3.23 Å]. Pb2 has 8 O (3 at 2.28 to 2.37 and 5 at 3.02 to 3.14 Å) [distorted PbO₃ trigonal pyramid; 1 more O at 3.24 Å]. B1 has 4 O (3 at 1.47 and 1 at 1.48 Å). B2 has 3 O (2 at 1.36 and 1 at 1.39 Å). N has 3 O at 1.24 Å. O1 has 1 B at 1.47 Å and 3 Pb (2 at 2.28 and 1 at 2.76 Å). O2 has 2 B at 1.39 Å (121° apart). O3 has 1 B at 1.48 Å and 3 Pb (1 at 2.27 and 2 at 2.37 Å). O4 and O5 have 1 N at 1.24 Å. O6 has 1 B at 1.36 Å and 2 Pb at 2.30 and 2.33 Å. O7 has 2 B at 1.36 and 1.47 Å (122° apart) and 1 Pb at 3.02 Å. The shortest Pb–B distance is 3.07 Å, Pb–N 3.37 Å and Pb–Pb 3.64 Å.", "Formation energy: −1.640 eV per atom, from fcc Pb (space group Fm-3m), α-rhombohedral B (space group R-3m), N₂ molecules and O₂ molecules.", "Magnetism: no moments.", "r²SCAN had relaxed the crystal to 13.62 Å³ per atom.", "Band gap (PBE0): 5.30 eV, direct, at Γ. The nitrate ion also absorbs light near 4.1 eV, by an excitation within the ion, which a band gap leaves out (in water at 303 nm: Holliman et al., 2017, Sci. Rep. 7, 11105). Spin–orbit coupling, which is left out, may narrow this gap. In our tests on 186 insulators with lead, pooled over methods from PBE and r²SCAN to hybrids and G₀W₀, it took 0.3 eV off the gap in the median, and up to 1.4. On this structure r²SCAN's gap is 3.64 eV, and direct."]}, "run_times": {"this_calculation": ["The learned potential PET-MAD, first guess at the structure, which DFT may not use (68 atoms): 22 s on 4 vCPUs (Intel Xeon).", "r²SCAN single point, 2 runs (68 atoms): 37 s (54 k-points) and 53 s (12 k-points, spin-polarised) on 16 vCPUs (Intel Xeon).", "r²SCAN single point (68 atoms, 4 k-points): 15 s on 4 vCPUs (AMD EPYC).", "r²SCAN relaxation, 2 runs (68 atoms): 22 s (54 k-points, 2 steps) and 40 s (12 k-points, 9 steps) on 16 vCPUs (AMD EPYC).", "PBE0 relaxation (68 atoms, 4 k-points, 10 steps): 92 s on 32 vCPUs (AMD EPYC).", "r²SCAN single point with band energies, 2 runs (68 atoms, 12 k-points): 30 s (bands at 15 k-points) and 52 s (bands at 48 k-points) on 16 vCPUs (Intel Xeon).", "PBE0 single point with band energies (68 atoms, 8 k-points, bands at 2 k-points): 62 s on 32 vCPUs (AMD EPYC).", "Together these used 2.5 vCPU-hours."]}}